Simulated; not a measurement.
{"formula": "Ba2CoSi2O7", "space_group": "C2/c", "property": "orbital make-up of the electronic states", "method": {"name": "r²SCAN+U (U = 2.3 eV on Co), with Löwdin's projections of the states", "program": "our DFT code", "known_error": "In our tests on eleven compounds of Cr to Ni, VASP's U, which acts on other orbitals than our DFT code's, gave the d states 1 to 9 points more of the valence edge, in one made the lowest empty state another band's, and moved the d states' centre up by up to 0.4 eV and the anion's p down by up to 0.6 in the five where those were compared, while another choice of orbitals often changes a share by 10 to 60% of itself."}, "notes": ["Our DFT code projects the states on free atoms' orbitals, made orthogonal by Löwdin's method, and our own script averages over energy, so counts and shares are approximate.", "A shell's centre is the mean energy of the middle 80% of its filled states, over all its element's atoms, and its marks are the means around their 10% and 90% points. Its count includes its share of the bonds, so a formally empty shell has one too.", "What a shell has below the lowest energy that is counted, as in the 2s bands of N, O and F, is left out, so its count can be short.", "Energies are from the valence-band top, and states are counted down to −12 eV, or −17 for Ba 5p. A shell may have gaps between its marks, so its centre is a mean and needn't be a level. Weight in a distant band can pull a mark far out, and the centre too.", "The U lowers the filled states of the shell that it acts on and raises the empty ones, so these figures depend on its size.", "The shares of the highest filled and the lowest empty state are means over any states that are degenerate with them. Those within 0.3 eV can differ, since a flatter band nearby can outweigh that state.", "The rest of the states lies in shells that aren't named, such as most elements' outer s, or in no orbital, as between the atoms. At the lowest empty state it is so large that the named shells are a poor description. Most metals' empty p shells aren't projected on, so their neighbours' counts and shares take in part of that weight.", "The empty d shell of Ba is projected on for the shares, and not for the counts.", "The d shell of Ba is wide enough to take in part of the neighbours' states, so its weight in the filled states can be too high.", "These states are calculated without spin–orbit coupling, which would split Ba 5p.", "The remaining notes are on the crystal's structure and ground state.", "In our tests on oxides, the gap in r²SCAN with a U missed measured ones by 0.5 eV on average, and was about as often too wide as too narrow.", "r²SCAN+U can choose the wrong magnetic order, or give one to a crystal that really has none."], "caution": "The crystal's structure or ground state is in some doubt; see the notes after the results.", "values": {"filled_shells": {"Ba 5p": {"electrons_per_atom": 5.9, "centre_eV": -11.24, "lower_mark_eV": -11.4, "upper_mark_eV": -10.4}, "Co 3d": {"electrons_per_atom": 7.2, "centre_eV": -2.49, "lower_mark_eV": -5.2, "upper_mark_eV": -0.3}, "Si 3p": {"electrons_per_atom": 0.9, "centre_eV": -4.79, "lower_mark_eV": -7.5, "upper_mark_eV": -2.6}, "O 2p": {"electrons_per_atom": 5.3, "centre_eV": -3.21, "lower_mark_eV": -6.1, "upper_mark_eV": -1.4}}, "shares_within_0.3_eV_of_the_valence_band_top_percent": {"Co 3d": 68, "O 2p": 28, "Ba 5d": 1, "Si 3p": 1, "the rest": 2}, "shares_within_0.3_eV_of_the_conduction_band_bottom_percent": {"Co 3d": 81, "O 2p": 7, "Ba 5d": 5, "Si 3p": 1, "the rest": 6}, "shares_of_the_highest_filled_state_percent": {"Co 3d": 67, "O 2p": 30, "Ba 5d": 1, "the rest": 1}, "shares_of_the_lowest_empty_state_percent": {"Ba 5d": 6, "O 2p": 2, "Co 3d": 2, "the rest": 89}}, "structure": {"cell": {"a": 8.47, "b": 10.741, "c": 8.484, "beta": 111.43}, "sites": [["Ba", "8f", 0.2264, 0.0419, 0.4736], ["Co", "4e", 0, 0.7423, 0.25], ["Si", "8f", 0.1135, 0.2823, 0.1378], ["O", "4e", 0, 0.3332, 0.25], ["O", "8f", 0.0272, 0.353, 0.9566], ["O", "8f", 0.1098, 0.1329, 0.1321], ["O", "8f", 0.2001, 0.1563, 0.7636]], "relaxed_in": "r²SCAN+U (U = 2.3 eV on Co)", "starting_structure": "a measured one from the Crystallography Open Database"}, "ground_state": {"method": "r²SCAN+U", "program": "our DFT code", "energy_above_hull_meV_per_atom": 0, "magnetic_order": "antiferromagnetic"}, "notes_on_the_results": {"notes": ["The highest energy at which Ba 5p holds most of the states is −11.01 eV, and the next band begins 2.50 eV above that.", "The remaining notes are on the crystal's structure and ground state.", "The electrons with a U may settle in several states, and this is the lowest that a search found in this cell."]}, "run_times": {"this_property": ["Our DFT code, r²SCAN+U single point with density of states, 2 runs (24 atoms, 4×4×4 k-mesh, 567-point k-mesh for the density of states, spin-polarised): 3.0 to 3.3 min each on 16 vCPUs (AMD EPYC).", "Of these, the runs added for the analysis of the shells (methods run: r²SCAN+U) used 48 vCPU-minutes.", "Of these, the runs added for the analysis of the band edges (methods run: r²SCAN+U) used 53 vCPU-minutes.", "A calculation may also rest on runs that weren't added for it."]}}